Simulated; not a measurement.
{"formula": "Ca5Sb2As2", "space_group": "Cmce", "property": "surface energy and band edges", "of": {"face": "(0 0 1)", "termination": "2 Ca, with Sb at 0.28 Å beneath it as cut"}, "method": {"name": "r²SCAN+rVV10 on a slab, with HSE06 for the band edges that are marked so", "program": "dft", "known_error": "In our tests on ten faces, ionisation energies were on average 0.4 eV off in HSE06 and 0.8 in r²SCAN, and up to 1.1 and 1.7 too low (MgO), and seven faces' affinities 0.3 and 0.4 eV off on average, and up to 0.9 and 1.2; the surface energy is untested."}, "notes": ["The cut breaks 9.7 Ca–Sb (3.14 to 3.35 Å) and 6.4 Ca–As (3.10 Å) bonds per nm², for the two new faces together.", "The slab is bare and stoichiometric. A learned potential (PET-OMat) chose its cut and starting positions, from which r²SCAN+rVV10 relaxed it, with its middle held. A reconstruction may have been missed.", "The values leave out spin–orbit coupling."], "caution": "The crystal's structure or ground state is in some doubt; see the notes after the results.", "values": {"surface_energy_J_per_m2": 0.68, "ionisation_energy_eV": 3.01, "electron_affinity_eV": 2.57, "ionisation_energy_hse06_eV": 3.09, "electron_affinity_hse06_eV": 2.35, "gap_at_face_eV": 0.44, "tensile_surface_stress_averaged_over_directions_N_per_m": 0.4, "outer_atoms_move_out_from_slab_middle_A": {"Ca": -0.25}}, "structure": {"cell": {"a": 15.677, "b": 7.915, "c": 7.961}, "sites": [["Ca", "4a", 0, 0, 0], ["Ca", "16g", 0.1527, 0.171, 0.3383], ["Sb", "8f", 0, 0.1252, 0.626], ["As", "8d", 0.198, 0, 0]], "relaxed_in": "r²SCAN+rVV10", "starting_structure": "a guess, made by putting other elements into another crystal's structure, and relaxing or resizing it with learned potentials", "slab": {"atoms": 54, "thickness_A": 23.9, "surface_cell": {"a": 7.92, "b": 8.78, "gamma": 116.8}}}, "ground_state": {"method": "r²SCAN+rVV10", "program": "dft", "energy_above_hull_meV_per_atom": 0, "magnetic_order": "none"}, "notes_on_the_results": {"notes": ["The remaining notes are on the crystal's structure and ground state.", "In r²SCAN+rVV10, a gap as narrow as this crystal's is often half the real one, or less."]}, "run_times": {"this_property": ["The learned potential PET-OMat, first guess at the structure, which DFT may not use (18 atoms): 10 s on 4 vCPUs (AMD EPYC).", "The learned potential PET-OMat, screening and relaxations of candidate slabs, 3 runs (at most 128 atoms): from 47 s (1 face) to 8.1 min (13 faces) on 16 vCPUs, summing to 10 min.", "r²SCAN+rVV10 relaxation in a fixed cell, 7 runs (cell with vacuum): from 37 s (36 atoms, 9 k-points, 4 steps) to 14 min (108 atoms, 15 k-points, 6 steps) on 16 vCPUs (Intel Xeon), summing to 25 min.", "r²SCAN+rVV10 single point, 12 runs: from 8 s (36 atoms, 9 k-points, cell with vacuum) to 10 min (108 atoms, 28 k-points, cell with vacuum) on 16 vCPUs, summing to 27 min.", "r²SCAN+rVV10 single point with band energies, 2 runs (54 atoms, 16 k-points, cell with vacuum): 83 s (bands at 16 k-points) and 2.9 min (bands at 13 k-points) on 16 vCPUs (Intel Xeon).", "r²SCAN+rVV10 single point with band energies (18 atoms, 36 k-points, bands at 1 k-point): 44 s on 4 vCPUs (Intel Xeon).", "HSE06 single point with band energies (18 atoms, 36 k-points, bands at 4 k-points): 36 s on 32 vCPUs (Intel Xeon).", "HSE06 single point, 3 runs (cell with vacuum): from 3.2 min (36 atoms, 9 k-points) to 26 min (72 atoms, 6 k-points) on 16 vCPUs (Intel Xeon), summing to 33 min.", "Together these used 27 vCPU-hours.", "These runs were for 3 cuts of its faces together."]}}